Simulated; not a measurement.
{"formula": "Ag2PSe5", "space_group": "P1", "property": "optical response and colour of a metal", "method": {"name": "r²SCAN+rVV10", "program": "dft", "known_error": "In our tests on 21 metals, its reflectance near 633 nm missed the measured one by 4 percentage points in the median, but by 19 to 28 in copper, TiN and AuAl₂, and in an earlier test by 38 in VN."}, "notes": ["The spectrum is that of independent particles, without local fields or spin–orbit coupling. The free electrons' damping isn't calculated, but taken as 0.1 eV. The transitions between bands are smeared by 0.1 eV, and their lifetimes, which would smooth peaks and dips, are left out.", "A reflectance is a flat surface's at normal incidence, and the colour is that of its mirror reflection in daylight. They and ε are means over polarisations. The film is free-standing and has that mean ε, and the sunlight is AM1.5G. The sphere is far smaller than the wavelength, and a value for a range is a mean over photon energy.", "r²SCAN+rVV10 puts the filled d bands of Ag too high, so any transitions from them begin too low, in a true metal by some tenths of an eV.", "The lowest plasmon is taken as the first energy at which ε₁ rises through zero with an ε₂ under 2, or under 5 if that zero is sharp. The strongest peak of energy loss can lie far higher. Over 8 eV ε₁ often grazes zero, so the plasmon can be many eV wide, and another zero could have counted. Its energy hasn't been tested against measurement."], "values": {"unscreened_plasma_energy_of_free_electrons_eV": 2.23, "least_unscreened_plasma_energy_over_polarisations_eV": 1.24, "polarisation_of_plasmon_and_onset": "in the direction in which the crystal conducts best", "lowest_plasmon_eV": 16.91, "interband_onset_eV": null, "reflectance_percent": {"450 nm": 36, "550 nm": 33, "633 nm": 28, "650 nm": 28}, "permittivity_at_633_nm": {"ε1": 9.5, "ε2": 4.0}, "interband_ε2": {"0.5 eV": 19, "0.75 eV": 6.3, "1 eV": 5.4, "1.25 eV": 3.1, "1.5 eV": 3.2, "2 eV": 4.0, "3 eV": 9.6, "5 eV": 7.5}, "colour_CIELAB": {"L*": 64, "a*": -4, "b*": -4, "C*": 5}, "sunlight_absorbed_by_an_opaque_piece_percent": 68, "daylight_through_a_10_nm_film_percent": 48, "width_of_hyperbolic_range_eV": 0.22, "absorption_of_a_small_sphere_in_water_um2_per_um3": {"400 to 700 nm": 9.1, "700 to 1350 nm": 6.9}, "mean_interband_ε2_from_800_to_2500_nm": 5.7}, "structure": {"cell": {"a": 5.298, "b": 5.4, "c": 6.885, "alpha": 88.09, "beta": 89.8, "gamma": 85.21}, "sites": [["Ag", "1a", 0, 0, 0], ["Ag", "1a", 0.0498, 0.242, 0.3818], ["P", "1a", 0.5378, 0.5417, 0.1084], ["Se", "1a", 0.0508, 0.8667, 0.6151], ["Se", "1a", 0.4815, 0.7295, 0.6545], ["Se", "1a", 0.4999, 0.957, 0.1059], ["Se", "1a", 0.524, 0.3927, 0.4408], ["Se", "1a", 0.9625, 0.4894, 0.0516]], "relaxed_in": "r²SCAN+rVV10", "starting_structure": "a calculated one from the Alexandria database"}, "ground_state": {"method": "r²SCAN+rVV10", "program": "dft", "energy_above_hull_meV_per_atom": 114, "magnetic_order": "none"}, "notes_on_the_results": {"notes": ["The free electrons' plasma energy is 2.23 eV (3.0 along a, 2.1 at 22° from b and 1.2 at 19° from c). The plasmon is given for light polarised in the direction in which the crystal conducts best. That polarisation's ε₁ first rises through zero at 1.07 eV, but with an ε₂ of 3.5 that is too damped to count as a plasmon. With such a loss a zero counts only if its width is under a fifth of its energy, and this one's width is 0.31 eV. The lowest zero that is sharp, or has little loss, is the plasmon at 16.91 eV.", "Up to 8 eV, the mean ε₂ of the transitions between bands has a local peak of 9.6 at 3.0 eV. For light polarised in the direction in which the crystal conducts best, the ε₂ of the transitions between bands is already over 1 at 0.3 eV, the lowest energy that is looked at, so no onset is given. A clear window, in which it stays under 1 just above the plasmon, is looked for only where the plasmon lies under 5 eV.", "At 633 nm, depending on the polarisation, the reflectance runs from 24 to 31%, a contrast of 8 points by the unrounded values.", "Between 0.5 and 5 eV, a small sphere of it in water absorbs with its most prominent peak at 0.95 eV, where its cross-section for each volume is 11 μm² per μm³ and ε is −1.3 + 4.5i for the polarisation that absorbs most. By 5 eV that cross-section has risen further, to 42. The sphere's plasmon needs ε₁ near −3.5 and a small ε₂.", "From 0.60 eV to 0.82 eV the crystal is hyperbolic: ε₁ is negative for one polarisation and positive for another, and in both larger in size than ε₂. The loss matters least at 0.77 eV, where ε is −10 + 8.2i at 22° from a and 7.5 + 6.0i at 11° from c. Its lower end is set by the positive ε₁, and just beyond it ε is 6.2 + 6.3i at 7° from c. Its upper end is set by the negative ε₁, and just beyond it ε is −7.3 + 7.5i at 21° from a."]}, "run_times": {"this_property": ["r²SCAN+rVV10 single point with independent-particle optics (8 atoms, 320 k-points, 80-point k-mesh for the optics, 117 bands, k·p interpolation between the k-points): 51 s on 16 vCPUs (AMD EPYC)."]}}